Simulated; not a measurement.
{"formula": "Mg2GeS4", "space_group": "Pnma", "property": "point defect", "of": {"defect": "Ge on Mg's site", "site": ["Mg", "4a", 0, 0, 0]}, "method": {"name": "DD-RSH-CAM supercell at one k-point, with the atoms held where r²SCAN left them after a search in PBEsol, and corrected for its size", "program": "VASP 6.6.1, with our DFT code for the band gap and the permittivities, and pydefect 0.10.1 for the correction", "known_error": "This sort of defect wasn't checked systematically, but donors' levels deeper than 0.1 eV were 0.4 eV from measured ones on average, and anion vacancies' 0.2 eV."}, "notes": ["Charges from +2 to 0 were calculated, in a supercell of 56 atoms whose images lie 9.6 Å apart. There, at one mean-value k-point, away from Γ, VASP relaxed twelve defect structures with PBEsol, and then, with r²SCAN, the best at each charge that the defect held. A relaxation stops, often at its first step in the second functional, once it is predicted to gain under 4 meV more in the first or 8 meV in the second, and that gain is counted. One that runs out of steps may have up to 50 meV left. The size correction (after Kumagai and Oba) uses a static permittivity of 8.8 to 10.0 by axis. Of two sites it is on the one that is lowest at a charge of +2, by 0.25 eV in PBEsol. Its other charges were started only there, and on another site its levels may differ.", "Only the nearest neighbours are listed, so longer bonds may be left out.", "The remaining notes are on the crystal's structure and ground state.", "The gap in r²SCAN is typically 20 to 30% too narrow, by our tests."], "caution": "Some of these results are doubtful; see the notes after them.", "values": {"host_band_gap_eV": 4.26, "stable_charges": [2, 1, 0], "further_charges_may_be_stable": true, "transition_levels": [{"charges": "+2/+1", "above_valence_band_eV": 1.44, "below_conduction_band_eV": 2.82}, {"charges": "+1/0", "above_valence_band_eV": 1.68, "below_conduction_band_eV": 2.58}]}, "structure": {"cell": {"a": 12.83, "b": 7.463, "c": 6.024}, "sites": [["Mg", "4a", 0, 0, 0], ["Mg", "4c", 0.2307, 0.25, 0.4957], ["Ge", "4c", 0.4107, 0.25, 0.913], ["S", "4c", 0.0685, 0.25, 0.744], ["S", "4c", 0.4075, 0.25, 0.2763], ["S", "8d", 0.167, 0.5179, 0.2492]], "relaxed_in": "r²SCAN", "starting_structure": "a calculated one from the Materials Project"}, "ground_state": {"method": "r²SCAN", "program": "our DFT code", "energy_above_hull_meV_per_atom": 0, "magnetic_order": "none"}, "notes_on_the_results": {"notes": ["VASP then ran DD-RSH-CAM on three of the defect's structures and on the perfect cell, with the atoms held. Those are the states that were stable in r²SCAN or might become so, and the hybrid hasn't tested any other charge. The valence-band top is the perfect cell's highest level, moved by r²SCAN's step from its k-point to the true top, and the gap of 4.3 eV is DD-RSH-CAM's by our DFT code. DD-RSH-CAM's share of exact exchange falls from 100% at short range to 20% at long range, which is the inverse of the crystal's electronic permittivity, and is half way between at 0.4 Å.", "As the Fermi level rises through the gap, the defect's charge goes from +2 to +1, then 0. (+2/+1) lies 1.44 eV above the valence-band top and 2.82 eV below the conduction-band bottom. (+1/0) lies 1.68 eV above the valence-band top and 2.58 eV below the conduction-band bottom. No negative state was found to be stable in the gap.", "Counting from the valence-band top, the study from r²SCAN's energies, in HSE06's gap of 3.5 eV, has (+2/+1) at 1.00 eV; (+1/0) at 1.37 eV. That puts (+2/+1) 2.50 eV and (+1/0) 2.13 eV below HSE06's conduction-band bottom.", "At a charge of +2, it has 6 S at 2.45 to 2.49 Å, where Mg had 6 S at 2.58 to 2.62 Å. At a charge of +1, with one unpaired electron and 33% of the atoms' spin on one Ge, it has 6 S at 2.57 Å, where Mg had 6 S at 2.58 to 2.62 Å. At a charge of 0, it has 6 S at 2.65 to 2.70 Å, where Mg had 6 S at 2.58 to 2.62 Å.", "No run was made at a negative charge, since the search stops where PBEsol shows no level of the defect's own for more electrons, so such a state isn't ruled out."]}, "run_times": {"this_property": ["Our DFT code, r²SCAN DFPT permittivity and Born charges with their ground state (28 atoms, 36 k-points, further k-points of its own for the field's response): 74 s on 16 vCPUs (AMD EPYC).", "Our DFT code, RPA@r²SCAN dielectric matrix at one q-point with its ground state (28 atoms, 2 k-points, 2,406 empty bands, 100 eV screening cutoff): 3.1 min on 16 vCPUs (AMD EPYC).", "Our DFT code, DD-RSH-CAM single point (28 atoms, 18 k-points): 94 s on 32 vCPUs (AMD EPYC).", "Our DFT code, DD-RSH-CAM's screened stand-in single point with band energies (28 atoms, 18 k-points, bands at 1 k-point): 2.2 min on 32 vCPUs (AMD EPYC).", "Our DFT code, r²SCAN single point (28 atoms, 18 k-points): 12 s on 4 vCPUs (AMD EPYC).", "Our DFT code, HSE06 single point with band energies (28 atoms, 18 k-points, bands at 1 k-point): 98 s on 32 vCPUs (AMD EPYC).", "Our DFT code, r²SCAN single point with band energies (28 atoms, 32 k-points, bands at 4 k-points): 22 s on 4 vCPUs (AMD EPYC).", "Our DFT code, r²SCAN DFPT Γ-point phonons, permittivity and Born charges with their ground state (28 atoms, 36 k-points, further k-points of its own for the field's response): 2.9 min on 16 vCPUs (AMD EPYC).", "pydefect, finite-size charge corrections, 11 runs: 2 to 3 s each on 4 vCPUs (AMD EPYC), summing to 24 s.", "Its runs, timed or not, include those on the perfect crystal, and the semilocal search for the defect's structures."]}}